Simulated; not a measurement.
{"formula": "Ca2InGa7", "space_group": "P-4m2", "property": "optical response and colour of a metal", "method": {"name": "r²SCAN", "program": "dft", "known_error": "In our tests on 21 metals, its reflectance near 633 nm missed the measured one by 4 percentage points in the median, but by 19 to 28 in copper, TiN and AuAl₂, and in an earlier test by 38 in VN."}, "notes": ["The spectrum is that of independent particles, without local fields or spin–orbit coupling. The free electrons' damping isn't calculated, but taken as 0.1 eV. The transitions between bands are smeared by 0.1 eV, and their lifetimes, which would smooth peaks and dips, are left out.", "A reflectance is a flat surface's at normal incidence, and the colour is that of its mirror reflection in daylight. They and ε are means over polarisations. The film is free-standing and has that mean ε, and the sunlight is AM1.5G. The sphere is far smaller than the wavelength, and a value for a range is a mean over photon energy.", "The lowest plasmon is taken as the first energy at which ε₁ rises through zero with an ε₂ under 2, or under 5 if that zero is sharp. The strongest peak of energy loss can lie far higher. Over 8 eV ε₁ often grazes zero, so the plasmon can be many eV wide, and another zero could have counted. Its energy hasn't been tested against measurement."], "structure": {"cell": {"a": 4.4, "c": 10.777}, "sites": [["Ca", "2g", 0, 0.5, 0.2614], ["In", "1a", 0, 0, 0], ["Ga", "1b", 0.5, 0.5, 0], ["Ga", "1c", 0.5, 0.5, 0.5], ["Ga", "1d", 0, 0, 0.5], ["Ga", "2g", 0, 0.5, 0.6292], ["Ga", "2g", 0, 0.5, 0.8553]], "relaxed_in": "r²SCAN", "starting_structure": "a calculated one from the Alexandria database"}, "values": {"unscreened_plasma_energy_of_free_electrons_eV": 4.43, "least_unscreened_plasma_energy_over_polarisations_eV": 2.52, "polarisation_of_plasmon_and_onset": "across c", "lowest_plasmon_eV": 12.98, "interband_onset_eV": null, "reflectance_percent": {"450 nm": 66, "550 nm": 61, "633 nm": 60, "650 nm": 60}, "permittivity_at_633_nm": {"ε1": 2.1, "ε2": 32}, "interband_ε2": {"0.5 eV": 54, "0.75 eV": 26, "1 eV": 17, "1.25 eV": 18, "1.5 eV": 27, "2 eV": 32, "3 eV": 22, "5 eV": 5.0}, "colour_CIELAB": {"L*": 82, "a*": 2, "b*": -4, "C*": 4}, "sunlight_absorbed_by_an_opaque_piece_percent": 37, "daylight_through_a_10_nm_film_percent": 14, "width_of_hyperbolic_range_eV": 0.22, "absorption_of_a_small_sphere_in_water_um2_per_um3": {"400 to 700 nm": 9.2, "700 to 1350 nm": 4.3}, "mean_interband_ε2_from_800_to_2500_nm": 24}, "ground_state": {"method": "r²SCAN", "program": "dft", "energy_above_hull_meV_per_atom": 22, "magnetic_order": "none"}, "notes_on_the_results": {"notes": ["The free electrons' plasma energy is 4.43 eV (5.1 across c and 2.5 along c). The plasmon is given for light polarised across c, where the crystal conducts best. That polarisation's ε₁ first rises through zero at 1.43 eV, but with an ε₂ of 20 that is too damped to count as a plasmon. The lowest zero that is sharp, or has little loss, is the plasmon at 12.98 eV.", "Up to 8 eV, the mean ε₂ of the transitions between bands has a local peak of 34 at 1.8 eV. For light polarised across c, the ε₂ of the transitions between bands is already over 1 at 0.3 eV, the lowest energy that is looked at, so no onset is given. A clear window, in which it stays under 1 just above the plasmon, is looked for only where the plasmon lies under 5 eV.", "At 633 nm, by axis, ε is −0.32 + 29i across c and 7.0 + 39i along c.", "The absorption of a small sphere of it in water has no strong, clear peak between 0.5 and 5 eV, but rises to 75 μm² per μm³ by 5 eV. The sphere's plasmon needs ε₁ near −3.5 and a small ε₂.", "From 0.84 eV to 1.06 eV the crystal is hyperbolic: ε₁ is negative for one polarisation and positive for another, and in both larger in size than ε₂. The loss matters least at 0.93 eV, where ε is −35 + 25i across c and 20 + 13i along c. Its lower end is set by the positive ε₁, and just beyond it ε is 15 + 16i along c. Its upper end is set by the negative ε₁, and just beyond it ε is −21 + 21i across c."]}, "run_times": {"this_property": ["r²SCAN single point with independent-particle optics (10 atoms, 294 k-points, 147-point k-mesh for the optics, 134 bands, k·p interpolation between the k-points): 90 s on 4 vCPUs (AMD EPYC)."]}}